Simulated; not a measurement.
{"formula": "C10H11NO2", "space_group": "P2_1", "property": "refractive index and optical absorption", "method": {"name": "r²SCAN+rVV10 by independent particles, moved to HSE06's gap, without excitons, local fields, phonons or spin–orbit coupling", "program": "dft", "known_error": "In our tests on three crystals of molecules or rare-gas atoms the refractive index was 6 to 9% too high, partly because their relaxed cells are denser than the measured ones."}, "notes": ["Local fields, which are strong in a molecule or a molecular ion, would lower the index most along its bonds, and can halve the birefringence, though they hardly changed a carbonate's.", "The onsets rest on HSE06's gap, which is too narrow in such crystals, and leave out excitons, which lower a real edge and so take back much of that error, or reverse it. In our two tests, that gap lay 0.3 and 0.4 eV above the measured edge of absorption.", "Coordinates of k are in the reciprocal axes of the conventional cell.", "The remaining notes are on the crystal's structure and ground state.", "In a crystal of molecules, the gap in r²SCAN+rVV10 was typically 35 to 45% narrower than by G₀W₀ in our tests."], "values": {"refractive_index_at_long_wavelengths": 1.7, "electronic_permittivity": 2.9, "refractive_index_at_589_nm": 1.74, "refractive_index_at_589_nm_by_polarisation": {"at 16° from a": 1.62, "at 34° from c": 1.77, "along b": 1.81}, "birefringence_at_long_wavelengths": 0.159, "birefringence_at_589_nm": 0.185, "abbe_number": 27, "onset_of_direct_absorption_at_1_per_μm_eV": 4.56, "onset_above_band_gap_eV": 0.07, "onset_of_direct_absorption_at_10_per_μm_eV": 4.56, "direct_absorption_at_589_nm_per_μm": 0, "efficiency_of_an_ideal_solar_cell_0.5_μm_thick_by_direct_absorption_percent": 0.0}, "structure": {"cell": {"a": 8.286, "b": 5.482, "c": 9.58, "beta": 108.26}, "sites": [["C", "2a", 0.0481, 0.0066, 0.2956], ["C", "2a", 0.0609, 0.7622, 0.3553], ["C", "2a", 0.1538, 0.8554, 0.0854], ["C", "2a", 0.1686, 0.0474, 0.2059], ["C", "2a", 0.3183, 0.7197, 0.1448], ["C", "2a", 0.3756, 0.509, 0.0864], ["C", "2a", 0.3776, 0, 0.6735], ["C", "2a", 0.4179, 0.8367, 0.266], ["C", "2a", 0.406, 0.2706, 0.6487], ["C", "2a", 0.4434, 0.9304, 0.8361], ["H", "2a", 0.0416, 0.7414, 0.0704], ["H", "2a", 0.0818, 0.5322, 0.7787], ["H", "2a", 0.0712, 0.1396, 0.3844], ["H", "2a", 0.1433, 0.9408, -0.0205], ["H", "2a", 0.1528, 0.2338, 0.1649], ["H", "2a", 0.2424, 0.9576, 0.6296], ["H", "2a", 0.3195, 0.3848, 0.687], ["H", "2a", 0.3667, 0.0227, 0.8953], ["H", "2a", 0.3807, 0.3126, 0.5325], ["H", "2a", 0.4335, 0.7344, 0.8519], ["H", "2a", 0.443, 0.8907, 0.6123], ["O", "2a", 0.2853, 0.4009, 0.9756], ["O", "2a", 0.3448, 0.0313, 0.3054], ["N", "2a", 0.0727, 0.5664, 0.4019]], "relaxed_in": "r²SCAN+rVV10", "starting_structure": "a measured one from the Crystallography Open Database"}, "ground_state": {"method": "r²SCAN+rVV10", "program": "dft", "energy_above_hull_meV_per_atom": 206, "magnetic_order": "none"}, "notes_on_the_results": {"notes": ["Every transition is moved up by 0.94 eV, which makes the least direct gap 4.56 eV, as in HSE06. The band gap in HSE06 is 4.49 eV, and without phonons nothing is absorbed between the two.", "The transition across r²SCAN+rVV10's least direct gap, at a point near k = (0.5, 0.31, −0.5), is weak: its Kane energy 2|p|²/m is 0.38 eV, as a mean over polarisations. The first transition at that point whose mean Kane energy is 1 eV or more lies 0.21 eV higher. But absorption is strong just above that gap, so the transition across the least direct gap doesn't describe the edge.", "Some polarisation reaches 1 per μm at 4.56 eV, and at 4.79 eV all of them do, a spread of 0.23 eV. The first polarisation lies along b and the last along a, 90° apart.", "Up to 12 eV, the mean ε₂, smoothed by 0.1 eV, has peaks of 4.8 at 4.7 eV, 1.2 at 7.2 eV and 3.4 at 8.9 eV.", "The remaining notes are on the crystal's structure and ground state.", "Its volume ends 9% smaller than in the measured structure from which it began. The calculation leaves out thermal and zero-point expansion."]}, "run_times": {"this_property": ["HSE06 single point with band energies (48 atoms, 12 k-points, bands at 8 k-points): 27 s on 16 vCPUs (AMD EPYC).", "r²SCAN+rVV10 single point with independent-particle optics (48 atoms, 50 k-points, 175 bands, k·p interpolation between the k-points): 39 s on 16 vCPUs (AMD EPYC).", "r²SCAN+rVV10 single point with independent-particle optics (48 atoms, 50 k-points, 1 k-point for the optics, 70 empty bands): 29 s on 16 vCPUs (AMD EPYC).", "Together these used 25 vCPU-minutes."]}}